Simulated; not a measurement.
{"formula": "ZnIn", "space_group": "P6_3/mmc", "property": "plasma frequency and Fermi velocity", "method": {"name": "r²SCAN", "program": "The DFT code and BoltzTraP2 26.3.1", "known_error": "In our tests on 28 metals, its plasma frequencies missed the measured ones by 13% in the median and were mostly too high, most of all in the magnets Fe and FeSn, at 1.7 and 2.6 times the measured."}, "notes": ["BoltzTraP2 interpolated the bands from 189 irreducible k-points. The sums over the Fermi surface are at 300 K, without spin–orbit coupling. The plasma frequency is Drude's, unscreened. All electrons are taken to have one mean free path λ, which isn't calculated. Correlations that make electrons heavier are left out."], "values": {"plasma_frequency_eV": 8.3, "rms_fermi_velocity_1e5_m_per_s": 13.6, "resistivity_times_mean_free_path_1e-16_ohm_m2": 10.0, "lowest_plasma_frequency_eV": 7.8, "highest_plasma_frequency_eV": 8.54, "resistivity_times_mean_free_path_along_best_axis_1e-16_ohm_m2": 9.49, "resistivity_times_mean_free_path_along_worst_axis_1e-16_ohm_m2": 11.3}, "structure": {"cell": {"a": 4.385, "c": 5.063}, "sites": [["Zn", "2a", 0, 0, 0], ["In", "2c", "1/3", "2/3", 0.25]], "relaxed_in": "r²SCAN", "starting_structure": "a calculated one from the Open Quantum Materials Database"}, "ground_state": {"method": "r²SCAN", "program": "dft", "energy_above_hull_meV_per_atom": 23, "magnetic_order": "none"}, "notes_on_the_results": {"notes": ["The plasma frequency is 8.54 eV in the ab plane and 7.80 along c, with a root mean square of 8.30. On their own k-mesh, these sums have 0.30 states per eV and atom at the Fermi level.", "The resistivity times λ is 9.49 × 10⁻¹⁶ Ω m² in the ab plane and 11.3 along c, with a harmonic mean of 10.0."]}, "run_times": {"this_property": ["r²SCAN single point with band energies, 3 runs (4 atoms, 648 k-points): from 11 s (bands at 80 k-points) to 14 s (bands at 320 k-points) on 4 vCPUs (AMD EPYC), summing to 39 s.", "BoltzTraP2, band interpolation and Boltzmann transport, 2 runs (4 atoms, 5 bands): 9 s (80 irreducible k-points) and 12 s (189 irreducible k-points) on 4 vCPUs (Intel Xeon).", "Together these used 4.0 vCPU-minutes."]}}